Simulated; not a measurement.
{"formula": "SrFe2As2", "space_group": "I4/mmm", "property": "the optical frequencies, with the atoms that move in each", "method": {"name": "lattice dynamics at Γ, starting from the crystal as relaxed in PBE", "program": "our DFT code", "run_in": "PBE", "as_run": ["Our DFT code calculated the vibrations at Γ by perturbation theory in PBE, for the relaxed crystal, in its magnetic order and averaged over that order's domains."], "in_general": "The harmonic frequencies at the zone centre of the primitive cell are calculated in the ground state's own method and magnetic order, for a metal or an insulator. They leave out the longitudinal shift, anharmonicity and the rest of the zone, so they can't show that a crystal is stable. Against 15 or more crystals' measurements, r²SCAN's and HSE06's highest frequency was typically 2 or 3% off, more if soft. Our DFT code gives the force constants, or VASP the forces on displaced atoms, from which our own scripts take them. The scripts impose the crystal's symmetry and the acoustic sum rule, and find the modes."}, "notes": ["Our DFT code calculated the vibrations at Γ by perturbation theory in PBE, for the relaxed crystal, in its magnetic order and averaged over that order's domains."], "structure": {"cell": {"a": 3.944, "c": 12.179}, "sites": [["Sr", "2a", 0, 0, 0], ["Fe", "4d", 0, 0.5, 0.25], ["As", "4e", 0, 0, 0.3582]], "relaxed_in": "PBE", "starting_structure": "a measured one from the Crystallography Open Database"}, "values": {"lowest_optical_vibration_at_Γ_in_cm⁻¹": 105, "highest_vibration_at_Γ_without_the_longitudinal_shift_in_cm⁻¹": 278}, "notes_on_the_results": {"notes": ["Optical vibrations at Γ in cm⁻¹, each with the element that has the largest share of its kinetic energy: 105 (×2, 75% Sr), 107 (75% Sr), 119 (×2, 71% As), 179 (100% As), 219 (100% Fe), 262 (×2, 54% Fe), 263 (59% Fe), 278 (×2, 71% Fe).", "Each element's frequency in cm⁻¹, if one of its atoms moved in every primitive cell, all in step, with the other atoms held, as a root mean square over sites and directions: Sr 92, Fe 218 and As 179. That leaves out the forces between an atom and its own copies, the nearest 3.9 Å away, so an atom that moved alone could be far faster. The root mean square of all the frequencies at Γ, with the three acoustic ones as zero, is 183 cm⁻¹."]}, "run_times": {"this_calculation": ["Our DFT code, PBE DFPT Γ-point phonons with their ground state (10 atoms, 504 k-points, spin-polarised): 24 min on 16 vCPUs (AMD EPYC)."]}}